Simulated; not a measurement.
{"formula": "Sr4Hf3O10", "space_group": "I4/mmm", "property": "large polarons", "method": {"name": "r²SCAN, by Fröhlich's model and Feynman's solution of it, from the band masses, the Born charges and the vibrations at Γ", "program": "dft", "known_error": "In our tests on six simple semiconductors and halides, the electrons' coupling lay within 20% of the value that follows from measurements in five (listed by Devreese, arXiv:cond-mat/0004497) and was half of it in CuCl (whose measured phonon we took from memory), and holes, edges of d or f bands and compounds of Pb, Bi or Po weren't tested."}, "notes": ["Spin–orbit coupling is left out. Where an edge is made of the levels of Hf, other than s levels, it can change that carrier's mass severalfold, and the other values change with the mass.", "Masses are in electron masses, at the polar phonons' energy from each band edge, and α is the Fröhlich coupling. The model leaves out short-range forces, which can trap a carrier whatever its α.", "Here k is in the reciprocal vectors of the cell that is given.", "The remaining notes are on the crystal's structure and ground state.", "The gap in r²SCAN is typically 20 to 30% too narrow, by our tests."], "caution": "The crystal's structure or ground state is in some doubt; see the notes after the results.", "values": {"electron_frohlich_coupling": 3.41, "electron_polaron_binding_meV": 192, "electron_polaron_mass_m_e": 1.5, "hole_frohlich_coupling": null, "hole_polaron_binding_meV": null, "hole_polaron_mass_m_e": null, "mean_longitudinal_polar_phonon_meV": 54}, "structure": {"cell": {"a": 4.112, "c": 29.123}, "sites": [["Sr", "4e", 0, 0, 0.2957], ["Sr", "4e", 0, 0, 0.4303], ["Hf", "2a", 0, 0, 0], ["Hf", "4e", 0, 0, 0.1424], ["O", "4c", 0, 0.5, 0], ["O", "4e", 0, 0, 0.0708], ["O", "4e", 0, 0, 0.2132], ["O", "8g", 0, 0.5, 0.1409]], "relaxed_in": "r²SCAN", "starting_structure": "a calculated one from the Materials Cloud three-dimensional crystals database, as copied in the data set Massive Atomic Diversity"}, "ground_state": {"method": "r²SCAN", "program": "dft", "energy_above_hull_meV_per_atom": 30, "magnetic_order": "none"}, "notes_on_the_results": {"notes": ["ε∞ is 3.94 and ε₀ is too large to be sure of, and 1/ε∞ − 1/ε₀, as a mean over directions, is 0.247. The longitudinal polar modes that screen most lie between 16 and 93 meV. One mean stands for them only roughly.", "Electrons, at Γ: the conductivity mass is 0.53, and α uses ⟨√m⟩² = 0.68. Summed over the polar modes, α is 3.41, and with a mean phonon of 54 meV the length √(ħ/2mω) is 10.2 Å. The polaron is bound by 192 meV, and its mass is 1.5. With the band's anisotropy, the coupling adds to the polaron's mass, to first order, as α = 4.51 would in a round band. By direction and band, the masses run from about 0.36 to 8.6 or more, so one mass stands for them only roughly. The band is no ellipsoid, and by a rough estimate its warping could change the polaron's mass by a tenth to a fifth.", "Holes, at the zone-boundary point k = (0.5, 0.5, 0): the conductivity mass is 2.4, and α uses ⟨√m⟩² = 2.1. Summed over the polar modes, α is 6.00, and with a mean phonon of 54 meV the length √(ħ/2mω) is 5.8 Å. The polaron is bound by 361 meV, and its mass is 17. By direction and band, the masses run from about 1.1 to 7.4 or more, so one mass stands for them only roughly. The polaron's binding and mass are unsure, since so strongly coupled a carrier may well trap itself and hop, which a large polaron's model doesn't describe. None of these numbers for the holes counts as a value, since in some directions their band turns back short of the energy at which its mass is fitted, so that the fitted masses jump from one direction to the next.", "Each band within 0.12 eV of an edge is calculated out to 0.4 Å⁻¹ from it, and interpolated smoothly between the calculated directions. The conductivity mass is from the carriers' mean squared speed in those bands, by Boltzmann's weights. Their kT is set to two fifths of the phonons' energy, so that a parabolic band's current would be carried at that energy.", "For the coupling and the range of masses, a band is taken as a parabola in each direction, which understates α and the polaron's mass where it flattens further out. Where it doesn't reach the phonons' energy, the parabola is fitted where it comes nearest to that, and is rough. In the coupling, a split-off band counts by its Boltzmann factor at 300 K, or is left out if it's over 0.04 eV away and flat in some direction. A polaron's mass is the conductivity mass times the factor that Feynman's whole solution gives for the ellipsoid that best fits its band.", "The remaining notes are on the crystal's structure and ground state.", "Another structure of this formula, one from the Materials Project in space group Cmce, lies 20 meV per atom below the crystal."]}, "run_times": {"this_property": ["r²SCAN DFPT Γ-point phonons, permittivity and Born charges with their ground state (17 atoms, 49 k-points, 128-point k-mesh for the field's response in a reduced basis): 11 min on 16 vCPUs (Intel Xeon).", "r²SCAN DFPT Γ-point phonons with their ground state (17 atoms, 243 k-points): 44 min on 16 vCPUs (Intel Xeon).", "r²SCAN single point with band energies, 2 runs (17 atoms, 49 k-points): 22 s (bands at 49 k-points) and 22 s (bands at 42 k-points) on 4 vCPUs (Intel Xeon).", "Together these used 15 vCPU-hours."]}}